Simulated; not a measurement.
{"formula": "BaCO3", "space_group": "Pmmn", "property": "point defect", "of": {"defect": "Y on Ba's site"}, "method": {"name": "r²SCAN supercell at one k-point, searched from several starting structures in PBEsol, corrected for its size, and set against HSE06's band edges", "program": "VASP 6.6.1, with our DFT code for the band edges and the permittivity, and pydefect 0.10.1 for the correction"}, "notes": ["Charges from +1 to −3 were calculated, in a supercell of 80 atoms whose images lie 10.8 Å apart. There, at one mean-value k-point, away from Γ, VASP relaxed 20 defect structures with PBEsol, and then, with r²SCAN, the best at each charge that the defect held. A relaxation stops, often at its first step in the second functional, once it is predicted to gain under 4 meV more in the first or 8 meV in the second, and that gain is counted. One that runs out of steps may have up to 50 meV left. The size correction (after Kumagai and Oba) uses a static permittivity of 10.7 to 15.8 by axis.", "This Y has its usual valence at a charge of +1, so at −1 and −3 the last electrons may be trapped on the host's atoms beside it. Only the nearest neighbours are listed, so longer bonds may be left out.", "The remaining notes are on the crystal's structure and ground state.", "The gap in r²SCAN is typically 20 to 30% too narrow, by our tests."], "caution": "Some of these results are doubtful; see the notes after them.", "values": {"stable_charges": null, "transition_levels": null}, "structure": {"origin_choice": 2, "cell": {"a": 5.188, "b": 5.539, "c": 4.627}, "sites": [["Ba", "2a", 0.25, 0.25, 0.1226], ["C", "2b", 0.25, 0.75, 0.4952], ["O", "2b", 0.25, 0.75, 0.216], ["O", "4e", 0.25, 0.5486, 0.6342]], "relaxed_in": "r²SCAN", "starting_structure": "a calculated one from the Materials Cloud three-dimensional crystals database, as copied in the data set Massive Atomic Diversity"}, "ground_state": {"method": "r²SCAN", "program": "our DFT code", "energy_above_hull_meV_per_atom": 47, "magnetic_order": "none"}, "notes_on_the_results": {"notes": ["The band edges are HSE06's, by our DFT code, 6.5 eV apart. Aligned by the mean electrostatic potential, HSE06's valence-band top lies 0.89 eV below r²SCAN's, and its conduction-band bottom 0.40 eV above r²SCAN's, whose gap is 5.19 eV with the supercell's settings. Unless it is said below, a deep level stays put while those edges move, so its depth changes by that edge's shift.", "The defect's levels aren't settled, since at a charge of −1 and −3 a run didn't finish or didn't settle.", "The study goes on without counting those runs of the defect, so none of the numbers below is settled. As the Fermi level rises through the gap, the defect's charge goes from +1 to −1, then −3. (+1/−1) lies 4.68 eV above the valence-band top and 1.79 eV below the conduction-band bottom. It takes more than one electron at once (negative U), and there the charge 0 lies 0.12 eV higher. (−1/−3) lies 5.61 eV above the valence-band top and 0.86 eV below the conduction-band bottom. It takes more than one electron at once, but there the charge −2 lies 0.06 eV higher, so near that a negative U isn't shown. A missing state could only deepen the donor level.", "At a charge of +1, it has 8 O at 2.36 to 2.72 Å and 3 C at 2.94 to 3.30 Å, where Ba had 12 O at 2.80 to 3.04 Å and 4 C at 3.14 to 3.26 Å (of which 1 C is now 3.86 Å away and 4 O are now 3.32 to 3.77 Å away), and lies 0.6 Å off the site. At a charge of −1, it has 3 C at 2.15 to 2.96 Å and 7 O at 2.42 to 2.69 Å, where Ba had 12 O at 2.80 to 3.04 Å and 4 C at 3.14 to 3.26 Å (of which 1 C is now 3.42 Å away and 5 O are now 3.42 to 4.06 Å away), and lies 0.8 Å off the site. At a charge of −3, it has 4 C at 2.30 to 3.03 Å and 8 O at 2.41 to 2.85 Å, where Ba had 12 O at 2.80 to 3.04 Å and 4 C at 3.14 to 3.26 Å (of which 4 O are now 3.47 to 3.59 Å away), and lies 0.8 Å off the site.", "Formation energy, not settled: 2.15 eV with the Fermi level in mid-gap (−1.08 eV at the valence-band top and 0.08 eV at the conduction-band bottom), under the conditions of growth that favour the defect most, with chemical potentials, counted from the elements at 0 K, of −6.52 eV for Y and −5.01 eV for Ba, in equilibrium with elemental C, solid Y₂O₂(CO₃) (structure by analogy) and solid Y₂(CO₃)₃ (structure by analogy). Where the energy is below zero, the defect would form until it had moved the Fermi level.", "At a charge of −1 the defect can capture a hole from the valence-band top, which frees 4.56 eV. Its luminescence isn't settled, since its levels aren't, so these numbers are only for information. The atoms then move, by 4.2 amu^½ Å in mass-weighted distance, and give 1.62 eV to phonons, so the emission peaks at 2.94 eV. Of that relaxation, 0.42 eV is the correction for the cell's size, mostly for the ions' polarisation beyond it. The motion and its forces are only those within the cell. By the forces that set off that motion, the phonons' mean energy is 100 meV, and so the Huang–Rhys factor is 16. That makes the band 0.95 eV wide at half its height in the cold, and 0.97 eV at 300 K. The two states' parabolas cross 1.3 eV up, which is the classical barrier to capture without light. Any error in HSE06's gap passes into these energies. This capture is at the level (0/−1), 4.56 eV above the valence-band top and 1.91 eV below the conduction-band bottom. That isn't among the levels above, since the state at a charge of 0 misses being stable by 0.12 eV where it comes nearest. In that state, with one unpaired electron and 68% of the atoms' spin on one Y and one C, it has 3 C at 2.32 to 2.89 Å and 7 O at 2.39 to 2.56 Å, where Ba had 12 O at 2.80 to 3.04 Å and 4 C at 3.14 to 3.26 Å (of which 1 C is now 3.44 Å away and 5 O are now 3.34 to 4.03 Å away), and lies 0.8 Å off the site.", "At a charge of −1 and −3 at least one starting structure didn't settle, or rearranged the whole cell, and is left out.", "The remaining notes are on the crystal's structure and ground state.", "The crystal lies 47 meV per atom above another structure of this formula, a measured one (COD 9013804) in space group Pnma."], "on_the_method": {"known_error": "Twenty donors' levels were 0.15 eV from measured ones on average, but the seven deeper than 0.1 eV were 0.4 off and the worst 1.4; formation energies were 0.5 eV off for Schottky and Frenkel pairs, nearly all in halides, and a like calculation of neutral oxygen vacancies was 0.8 eV off."}}, "run_times": {"this_property": ["Our DFT code, r²SCAN single point (10 atoms, 72 k-points): 6 s on 4 vCPUs (AMD EPYC).", "Our DFT code, HSE06 single point with band energies (10 atoms, 36 k-points, bands at 4 k-points): 25 s on 16 vCPUs (AMD EPYC).", "Our DFT code, r²SCAN single point with band energies (10 atoms, 192 k-points, bands at 4 k-points): 10 s on 4 vCPUs (AMD EPYC).", "Our DFT code, r²SCAN DFPT Γ-point phonons, permittivity and Born charges with their ground state (10 atoms, 72 k-points, further k-points of its own for the field's response): 20 s on 16 vCPUs (AMD EPYC).", "pydefect, finite-size charge corrections, 22 runs: 2 to 5 s each on 4 vCPUs, summing to 60 s.", "Its runs, timed or not, include those on the perfect crystal, and any on an element, but not those behind its hull of competing phases."]}}